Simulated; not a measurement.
{"film": "amorphous ZrO₂", "guest": "Pt", "method": "Plane-wave PAW DFT in our DFT code, at Γ, in fixed periodic cells with one added atom of the guest. Many starts were proposed by a learned potential, and r²SCAN found every structure here, with a cutoff of 330 eV, coarse grids and a held total spin. Energies are single points at those structures, with a free spin and the program's search for lower electronic states, in r²SCAN, r²SCAN+rVV10 and PBEsol at 570 eV, and in HSE06 and DD-PBE0 at 510 eV. (The cutoffs are smooth, and the program's warnings quote their upper ends, 10% higher.) Another method may prefer another site, spin or path than r²SCAN's. DD-PBE0 is PBE0 with 1/ε∞ of exact exchange, here 0.22. A full shell with a wide gap was tested for a magnetic state only in r²SCAN. There is no spin–orbit coupling, and no thermal or zero-point term. A cell's highest filled and lowest empty Kohn–Sham levels are given where they lie at the guest, shifted for its images, which can put them outside the gap.", "cells": "The film is modelled by 6 periodic cells, with no surface, which were chosen from 12 for a low energy and a wide gap. First the learned potential PET-MAD-S 1.6 quenched them from the melt at a median rate of about 70 K/ps, with springs to keep hot anions from pairing. r²SCAN, in an earlier build of our DFT code, then aged each by keeping whichever of over 100 local disturbances lowered it, and r²SCAN+rVV10 relaxed it to zero stress. This record uses 3 of them.", "check_against_measurements": "We found no measured energy of solution or charge level to check these against. Ten ions' bonds in silica, two silicate glasses and As₂Se₃ were a mean of 3.7% from those in X-ray absorption, and mostly too long, which missed our mark of 3%. The measured ions have compensating charges nearby, which these lack, and six are in a glass of another composition.", "known_errors": "Cells scatter by a median 0.14 eV, and in 10 trials another seed's first search moved the stablest energy by a mean of 0.15 eV (each about 6% of a typical one), and at worst by 0.65 eV. In cells four times as large, 9 energies at charge +1 moved by a mean of 0.02 eV (about 1%), 16 at +2 by 0.10 eV (2%), and 10 at higher charges by 0.25 eV (5%), and at worst by 0.53 eV. About a tenth of charged sites have a potential that is centred away from the guest, and can be further off. VASP's r²SCAN, at the same structures, differed from 21 energies of solution by a mean of 0.04 eV (1.5%). A search twice as hard found a site over 0.1 eV lower for 16 of 81 charges, and ended that much higher for 3. Real films have rarer and deeper sites, and other defects, than a few small cells do, and their density may differ.", "film_alone": {"atoms_in_a_cell": {"O": 72, "Zr": 36}, "density_g_per_cm3": 5.51, "r²SCAN_permittivity_at_Γ_as_a_median_of_three_cells": {"static": 21.48, "optical": 4.61}, "gap_at_Γ_eV": {"r²SCAN": 4.1, "r²SCAN+rVV10": 4.09, "PBEsol": 3.59, "HSE06": 5.17, "DD-PBE0": 5.66}}, "definitions": "An energy of solution is that of moving one atom from its own crystal (fcc Pt, relaxed in each semilocal method on a dense mesh), or from the vacuum, to the lowest site found in a cell. Any electrons go to or from the middle of that method's gap. A real contact sets another Fermi level, and each eV higher adds the charge × 1 eV, so a negative energy needn't mean that the metal dissolves. A charge is the whole cell's, and needn't be the guest's oxidation state. Its images are corrected by Kumagai and Oba's scheme. Charges from −1 to +4 were tried. A learned potential relaxed over 100 starts in a cell, in its voids and its bonds, and at each charge r²SCAN relaxed the lowest few and some others. In cell 1 r²SCAN also started from low sites found there for Sc, Au and W. In cell 2 r²SCAN also started from low sites found there for Sc, Sn and Ca. In cell 3 r²SCAN also started from low sites found there for Cr, Ti and Ta. The guest replaces no atom, so a slow reaction with the film could end lower. A charge has values only if r²SCAN leaves no loose electron, hole or spin in the film in at least half of the cells, though the film's own bonds may take up or give a pair of electrons. A level under 0 or over the gap lies in a band. Two of the film's atoms count as bonded up to 0.33 Å over their covalent radii's sum, unless both are Si, Ge, B or P and they share two or more N, O or C neighbours. A bond is listed as broken or made only if their distance also changes by over 0.5 Å, and a metal's contacts with metals, Si or Ge aren't listed.", "stablest_charge_at_mid-gap": {"r²SCAN": "+2", "r²SCAN+rVV10": "+2", "PBEsol": "+2", "HSE06": "+2", "DD-PBE0": "+2"}, "its_mean_energy_of_solution_eV": {"from_its_crystal": {"r²SCAN": 1.66, "r²SCAN+rVV10": 1.54, "PBEsol": 1.7}, "from_the_free_atom": {"r²SCAN": -4.01, "r²SCAN+rVV10": -4.57, "PBEsol": -4.72, "HSE06": -3.73, "DD-PBE0": -3.71}}, "references'_moments_μB": {"the_free_atom": 2.0}, "mean_charge_levels_over_the_valence_edge_eV": {"r²SCAN": {"+4/+2": 1.25, "+2/0": 2.17, "0/−1": 3.63}, "r²SCAN+rVV10": {"+4/+2": 1.25, "+2/0": 2.16, "0/−1": 3.62}, "PBEsol": {"+4/+2": 1.05, "+2/0": 1.91, "0/−1": 3.32}, "HSE06": {"+4/+2": 1.86, "+2/0": 2.99, "0/−1": 4.42}, "DD-PBE0": {"+4/+2": 2.1, "+2/0": 3.2, "0/−1": 4.64}}, "methods_agree_on": {"the_stablest_charge": true, "the_sign_from_its_crystal": true, "the_sign_from_the_free_atom": true}, "by_charge": {"−1": {"mean_from_its_crystal_eV": {"r²SCAN": 3.47, "r²SCAN+rVV10": 3.34, "PBEsol": 3.44}, "mean_from_the_free_atom_eV": {"r²SCAN": -2.2, "r²SCAN+rVV10": -2.77, "PBEsol": -2.98, "HSE06": -1.08, "DD-PBE0": -1.16}, "r²SCAN_lowest_sites": {"cell 1": {"from_its_crystal_eV": 3.72, "charge_correction_in_that_eV": 0.09, "film's_bonds_changed": {"broken": {"Zr–O": 1}, "made": {"Zr–O": 3}}, "neighbours_Å": "O 2.22, O 2.47, Zr 2.72, Zr 2.77", "guest's_Bader_charge_e": -0.41, "cell's_moment_μB": 1.0, "guest's_Hirshfeld_moment_μB": 0.53, "highest_filled_level": {"over_the_film's_valence_edge_eV": 2.41, "share_on_the_guest": 0.42}, "lowest_empty_level": {"over_the_film's_valence_edge_eV": 3.5, "share_on_the_guest": 0.47}, "atoms_within_3.6_Å_of_the_guest_xyz": "O -0.01 -0.88 -2.04; O -1.40 0.03 2.03; O -1.21 -2.30 0.36; Zr -1.63 1.96 0.94; Zr 1.17 2.39 -0.75; Zr -2.05 -0.25 -2.00; O 2.72 0.82 -0.90; O 2.39 0.51 1.72; O 1.74 -2.02 1.38; O -2.96 0.72 -0.32; O -1.00 2.68 -1.20; O 0.83 1.55 -2.66; Zr 1.97 -0.18 -2.65; Zr 3.18 -0.92 0.42; O 0.04 3.37 0.84"}, "cell 2": {"from_its_crystal_eV": 3.23, "charge_correction_in_that_eV": 0.09, "film's_bonds_changed": {"broken": {"Zr–O": 1}, "made": {"Zr–O": 1}}, "neighbours_Å": "O 2.02, O 2.04", "guest's_Bader_charge_e": -0.03, "cell's_moment_μB": 1.0, "atoms_within_3.6_Å_of_the_guest_xyz": "O -1.12 -0.55 -1.59; O 0.98 0.16 1.78; Zr 0.38 -1.87 1.88; Zr -2.26 -1.56 -0.09; O -0.34 2.79 0.33; O -2.90 0.51 0.58; O 2.92 0.30 -0.67; O -0.49 -3.03 0.35; Zr -1.89 2.20 1.38; O -1.57 -1.31 2.51; Zr 2.94 0.46 1.39; O 1.15 0.15 -3.12; O 2.16 -2.45 1.03; O 1.45 -2.31 -2.09"}, "cell 3": {"from_its_crystal_eV": 3.46, "charge_correction_in_that_eV": 0.1, "film's_bonds_changed": "none", "neighbours_Å": "O 2.11, Zr 2.72, Zr 2.76", "guest's_Bader_charge_e": -0.47, "cell's_moment_μB": 1.0, "guest's_Hirshfeld_moment_μB": 0.44, "highest_filled_level": {"over_the_film's_valence_edge_eV": 2.07, "share_on_the_guest": 0.37}, "lowest_empty_level": {"over_the_film's_valence_edge_eV": 3.2, "share_on_the_guest": 0.36}}}}, "0": {"mean_from_its_crystal_eV": {"r²SCAN": 1.89, "r²SCAN+rVV10": 1.76, "PBEsol": 1.92}, "mean_from_the_free_atom_eV": {"r²SCAN": -3.78, "r²SCAN+rVV10": -4.35, "PBEsol": -4.5, "HSE06": -2.92, "DD-PBE0": -2.97}, "r²SCAN_lowest_sites": {"cell 1": {"film's_bonds_changed": {"broken": {"Zr–O": 3}, "made": {"Zr–O": 2}}, "neighbours_Å": "O 1.99, O 1.99, Zr 2.75", "guest's_Bader_charge_e": -0.11, "cell's_moment_μB": 0, "highest_filled_level": {"over_the_film's_valence_edge_eV": 1.01, "share_on_the_guest": 0.58}}, "cell 2": {"from_its_crystal_eV": 1.53, "film's_bonds_changed": "none", "neighbours_Å": "O 2.02, O 2.04, Zr 3.15", "guest's_Bader_charge_e": -0.02, "cell's_moment_μB": 0, "highest_filled_level": {"over_the_film's_valence_edge_eV": 1.57, "share_on_the_guest": 0.64}, "atoms_within_3.6_Å_of_the_guest_xyz": "O -1.09 -0.56 -1.61; O 0.96 0.14 1.80; Zr 0.38 -1.90 1.87; Zr -2.27 -1.60 -0.14; O -0.32 2.82 0.22; O -2.89 0.48 0.52; O 2.92 0.30 -0.73; O -0.46 -3.05 0.32; Zr -1.88 2.18 1.27; O -1.60 -1.37 2.41; Zr 2.92 0.42 1.33; O 1.45 -2.28 -2.05; O 1.20 0.15 -3.17; O 2.17 -2.44 1.03"}, "cell 3": {"from_its_crystal_eV": 1.8, "film's_bonds_changed": {"broken": {"Zr–O": 1}, "made": {"Zr–O": 2}}, "neighbours_Å": "O 2.01, O 2.02, Zr 2.71", "guest's_Bader_charge_e": -0.06, "cell's_moment_μB": 0, "highest_filled_level": {"over_the_film's_valence_edge_eV": 0.64, "share_on_the_guest": 0.6}, "atoms_within_3.6_Å_of_the_guest_xyz": "O -1.33 -1.50 -0.25; O 1.47 1.35 0.32; O -1.70 1.47 1.45; Zr 2.52 -0.54 0.86; Zr 0.27 -2.63 -0.98; Zr -0.05 2.69 1.45; Zr 1.57 2.20 -1.66; O -1.72 0.03 -2.69; O 1.94 -2.54 0.35; O 1.13 -1.61 -2.60; O -0.07 3.29 -0.75; O -1.75 -1.14 2.86; O 0.05 1.51 3.22"}}}, "+1": {"mean_from_its_crystal_eV": {"r²SCAN": 2.18, "r²SCAN+rVV10": 2.05, "PBEsol": 2.31}, "mean_from_the_free_atom_eV": {"r²SCAN": -3.49, "r²SCAN+rVV10": -4.06, "PBEsol": -4.11, "HSE06": -2.91, "DD-PBE0": -2.92}, "r²SCAN_lowest_sites": {"cell 1": {"from_its_crystal_eV": 2.55, "charge_correction_in_that_eV": 0.04, "film's_bonds_changed": "none", "neighbours_Å": "O 2.06, O 2.10, O 2.36, O 2.48, O 2.60", "guest's_Bader_charge_e": 0.45, "cell's_moment_μB": 1.0, "guest's_Hirshfeld_moment_μB": 0.66, "highest_filled_level": {"over_the_film's_valence_edge_eV": 1.66, "share_on_the_guest": 0.51}, "lowest_empty_level": {"over_the_film's_valence_edge_eV": 3.04, "share_on_the_guest": 0.57}, "atoms_within_3.6_Å_of_the_guest_xyz": "O 1.18 -1.51 0.76; O -1.03 1.52 -1.02; O 1.84 1.03 1.06; O -1.76 -1.71 -0.33; O -2.06 0.58 1.48; Zr 2.69 -0.42 -0.29; O -0.51 -0.39 -2.71; O 2.13 1.37 -1.60; Zr 1.70 -0.46 2.62; Zr -0.22 -3.27 0.01; Zr 0.58 2.91 -1.43; Zr -2.25 2.41 0.44; Zr -2.67 -1.40 1.62; O 2.48 -1.12 -2.17; O 0.48 -2.91 -1.92; Zr -2.50 0.33 -2.54; O 0.35 0.79 3.48"}, "cell 2": {"from_its_crystal_eV": 1.93, "charge_correction_in_that_eV": 0.05, "film's_bonds_changed": "none", "neighbours_Å": "O 2.00, O 2.06, O 2.33", "guest's_Bader_charge_e": 0.41, "cell's_moment_μB": 1.0, "guest's_Hirshfeld_moment_μB": 0.65, "highest_filled_level": {"over_the_film's_valence_edge_eV": 0.81, "share_on_the_guest": 0.56}, "lowest_empty_level": {"over_the_film's_valence_edge_eV": 2.12, "share_on_the_guest": 0.6}, "atoms_within_3.6_Å_of_the_guest_xyz": "O -1.08 -0.76 -1.50; O 0.97 0.01 1.81; O -0.34 2.29 0.28; Zr 0.39 -2.02 1.97; Zr -2.31 -1.79 -0.02; O 2.92 0.11 -0.62; O -2.90 0.30 0.64; Zr -1.96 2.01 1.45; O -0.47 -3.12 0.40; O -1.56 -1.45 2.49; O 1.18 -0.04 -3.05; Zr 2.95 0.25 1.44; O 1.44 -2.49 -1.94; O 2.16 -2.56 1.09; Zr -0.90 -0.21 -3.43; O 1.69 2.54 -1.84"}, "cell 3": {"from_its_crystal_eV": 2.06, "charge_correction_in_that_eV": 0.04, "film's_bonds_changed": "none", "neighbours_Å": "O 2.06, O 2.07, O 2.29, O 2.59", "guest's_Bader_charge_e": 0.42, "cell's_moment_μB": 1.0, "guest's_Hirshfeld_moment_μB": 0.68, "highest_filled_level": {"over_the_film's_valence_edge_eV": 1.32, "share_on_the_guest": 0.53}, "lowest_empty_level": {"over_the_film's_valence_edge_eV": 2.88, "share_on_the_guest": 0.6}, "atoms_within_3.6_Å_of_the_guest_xyz": "O -0.12 0.63 1.96; O 0.00 -0.85 -1.89; O -1.27 1.91 -0.02; O 0.15 -2.56 0.35; Zr -1.42 -2.20 -1.14; O 1.52 2.57 -0.13; O -2.85 -0.54 -0.94; Zr -0.10 2.66 -1.55; Zr 1.57 1.86 2.09; O 3.04 0.48 1.06; Zr -1.92 1.87 2.08; O -2.37 -2.44 0.66; O 1.48 1.69 -2.69; Zr 3.13 1.37 -0.88; O 3.01 -1.84 -0.58; O -1.65 1.80 -2.63"}}}, "+2": {"mean_from_its_crystal_eV": {"r²SCAN": 1.66, "r²SCAN+rVV10": 1.54, "PBEsol": 1.7}, "mean_from_the_free_atom_eV": {"r²SCAN": -4.01, "r²SCAN+rVV10": -4.57, "PBEsol": -4.72, "HSE06": -3.73, "DD-PBE0": -3.71}, "r²SCAN_lowest_sites": {"cell 1": {"from_its_crystal_eV": 1.99, "charge_correction_in_that_eV": 0.24, "film's_bonds_changed": {"broken": {"Zr–O": 7}, "made": {"Zr–O": 4}}, "neighbours_Å": "O 1.97, O 2.01, O 2.02, O 2.14, Zr 3.20", "guest's_Bader_charge_e": 0.78, "cell's_moment_μB": 0, "highest_filled_level": {"over_the_film's_valence_edge_eV": 0.44, "share_on_the_guest": 0.53}, "lowest_empty_level": {"over_the_film's_valence_edge_eV": 3.6, "share_on_the_guest": 0.32}, "atoms_within_3.6_Å_of_the_guest_xyz": "O 0.56 0.10 1.88; O -0.51 -0.17 -1.94; O 1.17 -1.47 -0.74; O -1.30 1.47 0.85; O -2.57 -0.74 1.12; Zr 1.69 -0.12 -2.49; Zr -1.44 0.18 2.65; O -0.89 2.39 -1.69; O 2.05 1.73 -1.57; Zr 2.83 1.44 0.35; Zr -0.60 -2.31 -2.25; O 1.37 3.02 0.43; Zr -3.33 0.61 -0.17; O 1.09 -2.64 2.10"}, "cell 2": {"from_its_crystal_eV": 1.72, "charge_correction_in_that_eV": 0.22, "film's_bonds_changed": {"made": {"Zr–O": 1}}, "neighbours_Å": "O 2.02, O 2.04, O 2.06, O 2.10", "guest's_Bader_charge_e": 0.86, "cell's_moment_μB": 0, "highest_filled_level": {"over_the_film's_valence_edge_eV": 0.7, "share_on_the_guest": 0.66}, "lowest_empty_level": {"over_the_film's_valence_edge_eV": 3.48, "share_on_the_guest": 0.34}, "atoms_within_3.6_Å_of_the_guest_xyz": "O 0.26 0.08 -2.00; O 2.01 0.30 0.11; O -1.88 -0.59 -0.61; O 0.08 0.00 2.10; O 0.71 -2.46 -1.37; Zr 2.15 -1.02 -1.68; O 0.83 2.71 -1.15; Zr 2.10 0.41 2.19; O -1.27 2.66 1.01; Zr -1.82 -0.15 -2.63; Zr -0.46 -1.94 2.62; O 1.30 -2.55 1.75; O -1.33 -2.94 1.04"}, "cell 3": {"from_its_crystal_eV": 1.26, "charge_correction_in_that_eV": -0.03, "film's_bonds_changed": {"broken": {"Zr–O": 19}, "made": {"Zr–O": 19}}, "neighbours_Å": "O 1.95, O 2.02, O 2.04, O 2.05", "guest's_Bader_charge_e": 0.89, "cell's_moment_μB": 0, "highest_filled_level": {"over_the_film's_valence_edge_eV": 0.87, "share_on_the_guest": 0.58}, "lowest_empty_level": {"over_the_film's_valence_edge_eV": 3.57, "share_on_the_guest": 0.33}, "atoms_within_3.6_Å_of_the_guest_xyz": "O 0.78 -1.77 -0.29; O 0.34 -0.24 1.97; O -0.65 -0.18 -1.92; O -0.33 2.00 -0.28; Zr -2.06 1.42 -1.51; O 1.81 1.00 -2.26; Zr 1.75 2.47 -0.68; O -2.57 0.26 1.81; Zr 0.01 -2.44 -2.04; O 2.61 1.54 1.00; O -1.29 -2.62 1.47; Zr -0.95 0.81 3.30; Zr 2.31 0.34 2.65"}}}, "+3": {"mean_from_its_crystal_eV": {"r²SCAN": 2.69, "r²SCAN+rVV10": 2.55, "PBEsol": 2.78}, "mean_from_the_free_atom_eV": {"r²SCAN": -2.98, "r²SCAN+rVV10": -3.55, "PBEsol": -3.64, "HSE06": -2.75, "DD-PBE0": -2.72}, "r²SCAN_lowest_sites": {"cell 1": {"from_its_crystal_eV": 3.35, "charge_correction_in_that_eV": 0.56, "film's_bonds_changed": {"broken": {"Zr–O": 7}, "made": {"Zr–O": 5}}, "neighbours_Å": "O 1.96, O 1.98, O 2.03, O 2.09, O 2.35", "guest's_Bader_charge_e": 1.22, "cell's_moment_μB": 1.0, "guest's_Hirshfeld_moment_μB": 0.61, "highest_filled_level": {"over_the_film's_valence_edge_eV": 0.02, "share_on_the_guest": 0.46}, "lowest_empty_level": {"over_the_film's_valence_edge_eV": 1.34, "share_on_the_guest": 0.56}, "atoms_within_3.6_Å_of_the_guest_xyz": "O 0.57 0.76 1.71; O 1.91 0.01 -0.51; O -0.35 0.23 -1.98; O -1.98 -0.14 0.66; O -0.03 -2.22 -0.76; Zr -1.40 0.90 2.64; Zr -0.59 -1.73 -2.60; O -1.79 2.40 1.12; Zr 1.89 0.54 -2.54; O 1.29 -2.17 2.01; Zr 2.59 1.95 0.38; O 1.83 2.39 -1.55; O -1.02 2.84 -1.59; Zr -3.20 1.34 -0.17; Zr 1.44 -3.24 0.21; O -2.56 -1.55 -1.95; Zr 1.87 -0.45 3.02"}, "cell 2": {"from_its_crystal_eV": 2.78, "charge_correction_in_that_eV": 0.43, "film's_bonds_changed": {"broken": {"Zr–O": 5}, "made": {"Zr–O": 6}}, "neighbours_Å": "O 1.96, O 2.02, O 2.09, O 2.10, O 2.26, O 2.49", "guest's_Bader_charge_e": 1.31, "cell's_moment_μB": 1.0, "guest's_Hirshfeld_moment_μB": 0.63, "highest_filled_level": {"over_the_film's_valence_edge_eV": 0.9, "share_on_the_guest": 0.48}, "lowest_empty_level": {"over_the_film's_valence_edge_eV": 2.41, "share_on_the_guest": 0.56}, "atoms_within_3.6_Å_of_the_guest_xyz": "O -1.35 -0.29 -1.39; O 0.35 1.72 -1.00; O 1.08 0.96 1.51; O -0.50 -1.80 0.95; O -1.61 1.43 0.71; O 1.57 -1.73 -0.87; Zr -2.05 1.85 -1.41; Zr -0.79 1.45 2.68; Zr 1.38 2.85 0.37; Zr 0.62 -3.34 0.13; O -2.15 -0.06 2.81"}, "cell 3": {"from_its_crystal_eV": 1.93, "charge_correction_in_that_eV": 0.13, "film's_bonds_changed": {"broken": {"Zr–O": 19}, "made": {"Zr–O": 19}}, "neighbours_Å": "O 1.98, O 2.00, O 2.05, O 2.12, O 2.33, O 2.60", "guest's_Bader_charge_e": 1.24, "cell's_moment_μB": 1.0, "guest's_Hirshfeld_moment_μB": 0.62, "highest_filled_level": {"over_the_film's_valence_edge_eV": 0.47, "share_on_the_guest": 0.44}, "lowest_empty_level": {"over_the_film's_valence_edge_eV": 1.94, "share_on_the_guest": 0.57}, "atoms_within_3.6_Å_of_the_guest_xyz": "O 0.88 0.04 1.78; O 1.57 -0.88 -0.87; O -0.58 -0.02 -1.97; O -1.64 0.63 1.20; O -0.67 -2.01 0.97; O 0.27 2.47 -0.76; Zr -1.53 1.85 -1.86; Zr 0.50 -1.85 -2.39; Zr -0.38 1.38 2.87; Zr -2.45 -1.26 1.87; Zr 0.77 -2.04 2.72; O -3.22 0.70 -1.44"}}}, "+4": {"mean_from_its_crystal_eV": {"r²SCAN": 3.26, "r²SCAN+rVV10": 3.12, "PBEsol": 3.18}, "mean_from_the_free_atom_eV": {"r²SCAN": -2.41, "r²SCAN+rVV10": -2.99, "PBEsol": -3.23, "HSE06": -2.28, "DD-PBE0": -2.25}, "r²SCAN_lowest_sites": {"cell 1": {"from_its_crystal_eV": 4.2, "charge_correction_in_that_eV": 1.02, "film's_bonds_changed": {"broken": {"Zr–O": 6}, "made": {"Zr–O": 4}}, "neighbours_Å": "O 1.96, O 2.02, O 2.03, O 2.05, O 2.08, O 2.08", "guest's_Bader_charge_e": 1.55, "cell's_moment_μB": 0, "lowest_empty_level": {"over_the_film's_valence_edge_eV": 2.26, "share_on_the_guest": 0.44}, "atoms_within_3.6_Å_of_the_guest_xyz": "O -1.10 -0.24 -1.61; O 1.06 0.23 1.70; O 1.03 -1.53 -0.85; O 1.52 0.97 -0.97; O -1.69 -0.87 0.84; O -1.11 1.51 0.91; Zr -1.17 0.22 2.71; O -0.82 2.29 -1.69; Zr -2.93 0.47 -0.35; Zr 2.86 1.33 0.70; Zr 2.01 -0.35 -2.53; Zr -0.56 -2.38 -2.27; O 1.57 3.05 0.44; O 1.25 -2.67 2.02"}, "cell 2": {"from_its_crystal_eV": 3.19, "charge_correction_in_that_eV": 0.84, "film's_bonds_changed": {"broken": {"Zr–O": 4}, "made": {"Zr–O": 6}}, "neighbours_Å": "O 1.94, O 2.00, O 2.01, O 2.07, O 2.09, O 2.15", "guest's_Bader_charge_e": 1.64, "cell's_moment_μB": 0, "highest_filled_level": {"over_the_film's_valence_edge_eV": -0.16, "share_on_the_guest": 0.34}, "lowest_empty_level": {"over_the_film's_valence_edge_eV": 2.33, "share_on_the_guest": 0.44}, "atoms_within_3.6_Å_of_the_guest_xyz": "O -1.30 -0.25 -1.41; O 0.44 1.68 -0.99; O -1.43 1.24 0.67; O -0.58 -1.72 0.99; O 1.07 0.94 1.53; O 1.37 -1.49 -0.74; Zr -2.07 1.87 -1.41; Zr -0.76 1.48 2.72; Zr 1.39 2.89 0.40; Zr 0.54 -3.28 0.20; O -2.17 0.00 2.87"}, "cell 3": {"from_its_crystal_eV": 2.38, "charge_correction_in_that_eV": 0.38, "film's_bonds_changed": {"broken": {"Zr–O": 18}, "made": {"Zr–O": 20}}, "neighbours_Å": "O 1.98, O 2.01, O 2.02, O 2.04, O 2.09, O 2.14", "guest's_Bader_charge_e": 1.57, "cell's_moment_μB": 0, "highest_filled_level": {"over_the_film's_valence_edge_eV": -0.28, "share_on_the_guest": 0.33}, "lowest_empty_level": {"over_the_film's_valence_edge_eV": 2.39, "share_on_the_guest": 0.44}, "atoms_within_3.6_Å_of_the_guest_xyz": "O 0.90 0.05 1.77; O 1.55 -0.91 -0.89; O -0.67 -0.20 -1.90; O -0.62 -1.81 0.72; O -1.60 0.62 1.19; O 0.32 2.00 -0.68; Zr -1.54 1.74 -1.88; Zr 0.53 -1.92 -2.43; Zr -0.34 1.39 2.85; Zr -2.44 -1.29 1.85; Zr 0.83 -2.06 2.71; O -3.23 0.62 -1.43"}}}}, "doubts": ["Some of these results are doubtful; see the notes after them."], "notes_on_the_results": {"doubts": ["At charge −1 in cell 2, in r²SCAN, r²SCAN+rVV10, PBEsol, HSE06 and DD-PBE0, an electron lies in the film, away from the guest."]}, "run_times": ["the guest's starting places, by geometry alone, 3 runs: 6 to 10 s each on 4 vCPUs (AMD EPYC 9755).", "relaxations with a learned potential, and not DFT, 36 runs (109 atoms): 3 to 12 s each on one shared H100.", "relaxations at each charge, in r²SCAN at the searches' cutoff, in our DFT code, 3 runs (109 atoms): 184 to 201 s each on one H100.", "relaxations at each charge, in r²SCAN at the searches' cutoff, in our DFT code, 20 runs (109 atoms): 431 to 1,757 s each on 4 vCPUs (AMD EPYC 9755).", "relaxations of the film with the guest taken out, in r²SCAN at the searches' cutoff, in our DFT code, 9 runs (108 atoms): 192 to 917 s each on 4 vCPUs (AMD EPYC 9755).", "single points in r²SCAN, with the search for lower states, in our DFT code, 9 runs (108 atoms): 86 to 407 s each on 8 vCPUs (AMD EPYC 9755).", "single points in r²SCAN, then r²SCAN+rVV10, then PBEsol, with the search for lower states, in our DFT code, 21 runs (108 to 109 atoms): 92 to 540 s each on 8 vCPUs (AMD EPYC, AMD EPYC 9755).", "single points in HSE06, then DD-PBE0, with the search for lower states, in our DFT code, 3 runs (108 atoms): 14 to 18 s each on one H200.", "single points in HSE06, then DD-PBE0, with the search for lower states, in our DFT code, 18 runs (109 atoms): 26 to 59 s each on one H100.", "the free atom in r²SCAN, in our DFT code (1 atoms): 597 s on 8 vCPUs (Intel Xeon).", "the free atom in r²SCAN+rVV10, in our DFT code (1 atoms): 1,055 s on 8 vCPUs (Intel Xeon).", "the free atom in PBEsol, in our DFT code (1 atoms): 42 s on 8 vCPUs (AMD EPYC).", "the free atom in HSE06, in our DFT code (1 atoms): 280 s on 8 vCPUs (Intel Xeon).", "the free atom in DD-PBE0, in our DFT code (1 atoms): 115 s on 8 vCPUs (AMD EPYC 9755).", "the guest's own crystal, relaxed in r²SCAN, in our DFT code (1 atoms): 18 s on 8 vCPUs (Intel Xeon).", "the guest's own crystal, relaxed in r²SCAN+rVV10, in our DFT code (1 atoms): 19 s on 8 vCPUs (Intel Xeon).", "the guest's own crystal, relaxed in PBEsol, in our DFT code (1 atoms): 13 s on 8 vCPUs (Intel Xeon)."]}